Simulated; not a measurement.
{"series": "HCl splitting across Ti–O in amorphous films", "what_changes": "the film", "about": "These values are gathered from the members' own records, and the series may have further members that aren't given here. A pair of members is compared in the methods that have both. The methods disagree on it if two put it in opposite orders, each by more than any stated margin, and it's otherwise too close to tell if one is within that margin. Signs are counted likewise. A percentage is null where the mean size is within the margin. Agreement between methods doesn't show that they're right.", "quantities": [{"quantity": "the lowest energy of reaction, in eV", "methods_and_checks": ["Plane-wave PAW DFT in VASP 6.6.1, at Γ, in periodic amorphous cells with no surface, which a learned potential quenched or annealed and DFT relaxed. The learned potential PET-MAD searched the bonds, and r²SCAN+rVV10 repeated a few. The other methods are single points at its structures. A molecule H–Y splits across a bond M–X, to give M–Y and X–H. It reacts, with no second one to help it, and energies have no zero-point term. A top is a path's highest saddle, and its barrier counts from the lowest minimum found before it, inside the film. A lowest value is among the few bonds that DFT repeated, and a typical one is a mean over about three near the potential's median. Energies over the free gas include the strain of making room in a cell of fixed volume, which a surface would spare, and which can outweigh the bonds' own energies in a dense film or for a large molecule. At a metal, Y usually ends among several cations, of which M is only one and needn't be the nearest, so a film's different bonds can give much the same products. In a silicate X may have no second Si, so that the reaction there cuts no bridge between two Si. These reactions missed our thin check against measurements: the lowest energies of reaction were about 1.1 eV (530%) too low, the measured ones lay between our lowest and typical ones, and one of three orders was wrong. In small molecules all four functionals put such tops about 0.2 eV (15%) under CCSD(T)'s, so their agreement doesn't bound the error. A typical value is also unsure by about 0.2 eV (11 to 27%), from the choice of bonds. In films with a metal, a harder search moved values by up to 0.4 eV (about half their size), and a large molecule's typical ones by far more."], "members": [{"member": "amorphous SrTiO₃", "note": "M and X stay bonded. With the gas taken from the path's start, the film relaxes to a form 1.42 eV over its first, so energies over the bare film may be too high by as much.", "r²SCAN+rVV10": -1.56, "r²SCAN": -1.19, "rev-vdW-DF2": -1.23, "PBE0-D3(BJ)": -1.62}, {"member": "amorphous TiO₂", "note": "M and X stay bonded.", "r²SCAN+rVV10": -0.59, "r²SCAN": -0.19, "rev-vdW-DF2": -0.36, "PBE0-D3(BJ)": -0.6}], "agreement": {"margin": 0.1, "all methods": {"on_each_member's_sign": {"agree": 2, "disagree": 0}, "on_each_pair's_order": {"agree": 1, "disagree": 0}}, "r²SCAN against r²SCAN+rVV10": {"on_each_member's_sign": {"agree": 2, "disagree": 0}, "on_each_pair's_order": {"agree": 1, "disagree": 0}, "mean_difference": 0.385, "mean_absolute_difference_as_percent_of_the_mean_size": 35.8, "mean_absolute_difference_in_changes_between_members_as_percent_of_their_mean_size": 3.1}, "rev-vdW-DF2 against r²SCAN+rVV10": {"on_each_member's_sign": {"agree": 2, "disagree": 0}, "on_each_pair's_order": {"agree": 1, "disagree": 0}, "mean_difference": 0.28, "mean_absolute_difference_as_percent_of_the_mean_size": 26.0, "mean_absolute_difference_in_changes_between_members_as_percent_of_their_mean_size": 10.3}, "PBE0-D3(BJ) against r²SCAN+rVV10": {"on_each_member's_sign": {"agree": 2, "disagree": 0}, "on_each_pair's_order": {"agree": 1, "disagree": 0}, "mean_difference": -0.035, "mean_absolute_difference_as_percent_of_the_mean_size": 3.3, "mean_absolute_difference_in_changes_between_members_as_percent_of_their_mean_size": 5.2}}}, {"quantity": "a typical energy of reaction, in eV", "methods_and_checks": ["Plane-wave PAW DFT in VASP 6.6.1, at Γ, in periodic amorphous cells with no surface, which a learned potential quenched or annealed and DFT relaxed. The learned potential PET-MAD searched the bonds, and r²SCAN+rVV10 repeated a few. The other methods are single points at its structures. A molecule H–Y splits across a bond M–X, to give M–Y and X–H. It reacts, with no second one to help it, and energies have no zero-point term. A top is a path's highest saddle, and its barrier counts from the lowest minimum found before it, inside the film. A lowest value is among the few bonds that DFT repeated, and a typical one is a mean over about three near the potential's median. Energies over the free gas include the strain of making room in a cell of fixed volume, which a surface would spare, and which can outweigh the bonds' own energies in a dense film or for a large molecule. At a metal, Y usually ends among several cations, of which M is only one and needn't be the nearest, so a film's different bonds can give much the same products. In a silicate X may have no second Si, so that the reaction there cuts no bridge between two Si. These reactions missed our thin check against measurements: the lowest energies of reaction were about 1.1 eV (530%) too low, the measured ones lay between our lowest and typical ones, and one of three orders was wrong. In small molecules all four functionals put such tops about 0.2 eV (15%) under CCSD(T)'s, so their agreement doesn't bound the error. A typical value is also unsure by about 0.2 eV (11 to 27%), from the choice of bonds. In films with a metal, a harder search moved values by up to 0.4 eV (about half their size), and a large molecule's typical ones by far more."], "members": [{"member": "amorphous SrTiO₃", "note": "It's over 3 bonds. M and X stay bonded at 2 of them. A doubt at one of them: With the gas taken from the path's start, the film relaxes to a form 0.73 eV over its first, so energies over the bare film may be too high by as much.", "r²SCAN+rVV10": 0.04, "r²SCAN": 0.4, "rev-vdW-DF2": 0.29, "PBE0-D3(BJ)": -0.05}, {"member": "amorphous TiO₂", "note": "It's over 3 bonds. The potential found a path of this reaction's own at only 9 of 24 random bonds. M and X stay bonded at 2 of them.", "r²SCAN+rVV10": 1.13, "r²SCAN": 1.54, "rev-vdW-DF2": 1.25, "PBE0-D3(BJ)": 1.12}], "agreement": {"margin": 0.1, "all methods": {"on_each_member's_sign": {"agree": 1, "disagree": 0, "too_close_to_tell": 1}, "on_each_pair's_order": {"agree": 1, "disagree": 0}}, "r²SCAN against r²SCAN+rVV10": {"on_each_member's_sign": {"agree": 1, "disagree": 0, "too_close_to_tell": 1}, "on_each_pair's_order": {"agree": 1, "disagree": 0}, "mean_difference": 0.385, "mean_absolute_difference_as_percent_of_the_mean_size": 65.8, "mean_absolute_difference_in_changes_between_members_as_percent_of_their_mean_size": 4.6}, "rev-vdW-DF2 against r²SCAN+rVV10": {"on_each_member's_sign": {"agree": 1, "disagree": 0, "too_close_to_tell": 1}, "on_each_pair's_order": {"agree": 1, "disagree": 0}, "mean_difference": 0.185, "mean_absolute_difference_as_percent_of_the_mean_size": 31.6, "mean_absolute_difference_in_changes_between_members_as_percent_of_their_mean_size": 11.9}, "PBE0-D3(BJ) against r²SCAN+rVV10": {"on_each_member's_sign": {"agree": 1, "disagree": 0, "too_close_to_tell": 1}, "on_each_pair's_order": {"agree": 1, "disagree": 0}, "mean_difference": -0.05, "mean_absolute_difference_as_percent_of_the_mean_size": 8.5, "mean_absolute_difference_in_changes_between_members_as_percent_of_their_mean_size": 7.3}}}]}